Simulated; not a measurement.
{"formula": "NiTiO3", "space_group": "P1", "property": "effective masses", "method": {"name": "r²SCAN+U without spin–orbit coupling or phonons, as the bare bands' conductivity masses, averaged over each edge's carriers at 300 K", "program": "The DFT code and BoltzTraP2 26.3.1"}, "notes": ["A carrier's mass is the harmonic mean over directions.", "The distance to the next band is the least at one k-point, among the states within 0.1 eV of the edge.", "A density-of-states mass is that of one band with both spins which would hold as many carriers.", "The moments are held in their order, which a real crystal may have lost at 300 K. Another order, even of nearly the same energy, can halve or double a heavy mass.", "Values are capped at 50 mₑ. A heavier mass is only rough, and the interpolation's noise can make it far too light.", "These masses can depend strongly on the U, and with the same U two codes differed by a quarter in one of our tests. Real carriers in such a crystal may hop as small polarons, which are left out.", "Coordinates of k are in the reciprocal axes of the conventional cell.", "The remaining notes are on the crystal's structure and ground state.", "In our tests on oxides of divalent Mn or Ni, the gap in r²SCAN with a U was mostly too narrow, by up to 1.8 eV.", "r²SCAN+U can choose the wrong magnetic order, or give one to a crystal that really has none."], "caution": "Some of these results are doubtful; see the notes after them.", "values": {"electron_mass_mₑ": 12, "electron_masses_by_direction_mₑ": {"at 7° from the normal to the bc plane": 7.6, "at 12° from b": 13, "at 7° from c": 23}, "electron_density_of_states_mass_mₑ": 9.5, "effective_density_of_conduction_states_at_300_K_per_cm3": 7.4e+20, "conduction_bottom_at": "near k = (0.21, 0.24, 0.32)", "distance_to_the_next_conduction_band_of_its_spin_eV": 0.06, "distance_to_the_conduction_bottom_of_the_other_spin_eV": 0.03, "hole_mass_mₑ": 6.5, "hole_masses_by_direction_mₑ": {"at 6° from [110]": 2.6, "along [1−10]": 13, "normal to the ab plane": "over 50"}, "hole_density_of_states_mass_mₑ": 6.1, "effective_density_of_valence_states_at_300_K_per_cm3": 3.8e+20, "valence_top_at": "near k = (−0.3, 0.25, 0.29)", "distance_to_the_next_valence_band_of_its_spin_eV": 0.19, "distance_to_the_valence_top_of_the_other_spin_eV": 0.04}, "structure": {"cell": {"a": 5.029, "b": 5.443, "c": 12.514, "alpha": 93.11, "beta": 90.22, "gamma": 117.32}, "sites": [["Ni", "1a", 0, 0, 0], ["Ni", "1a", 0.0042, 0.0003, 0.5001], ["Ni", "1a", 0.3437, 0.674, 0.6665], ["Ni", "1a", 0.6013, 0.2026, 0.0984], ["Ni", "1a", 0.6712, 0.3358, 0.33], ["Ni", "1a", 0.9374, 0.8776, 0.765], ["Ti", "1a", 0.2712, 0.5496, 0.9297], ["Ti", "1a", 0.2888, 0.5493, 0.4393], ["Ti", "1a", 0.3326, 0.6531, 0.1654], ["Ti", "1a", 0.6344, 0.2155, 0.5973], ["Ti", "1a", 0.6564, 0.3224, 0.8331], ["Ti", "1a", 0.9469, 0.8902, 0.2668], ["O", "1a", 0.0111, 0.6952, 0.9], ["O", "1a", 0.0513, 0.3818, 0.0715], ["O", "1a", 0.125, 0.6103, 0.2994], ["O", "1a", 0.1589, 0.9284, 0.1404], ["O", "1a", 0.2265, 0.1659, 0.3579], ["O", "1a", 0.28, 0.8314, 0.5239], ["O", "1a", 0.3618, 0.3728, 0.5619], ["O", "1a", 0.3821, 0.0587, 0.7346], ["O", "1a", 0.4411, 0.271, 0.9592], ["O", "1a", 0.4935, 0.6026, 0.8071], ["O", "1a", 0.5501, 0.8196, 0.0302], ["O", "1a", 0.5973, 0.5128, 0.1959], ["O", "1a", 0.6843, 0.0292, 0.2325], ["O", "1a", 0.6874, 0.7033, 0.3975], ["O", "1a", 0.7742, 0.9524, 0.6333], ["O", "1a", 0.8425, 0.2877, 0.469], ["O", "1a", 0.8912, 0.4944, 0.6949], ["O", "1a", 0.9235, 0.1824, 0.8672]], "relaxed_in": "r²SCAN+U (U = 2.4 eV on Ni and 1.4 eV on Ti)", "starting_structure": "a calculated one from the Alexandria database"}, "ground_state": {"method": "r²SCAN+U", "program": "dft", "energy_above_hull_meV_per_atom": 16, "magnetic_order": "ferrimagnetic", "kind_of_order_is_decided_in_this_method": false}, "notes_on_the_results": {"notes": ["Holes, whose edge lies at a point near k = (−0.3, 0.25, 0.29): 2.65 mₑ at 6° from [110], 12.7 along [1−10] and 350 normal to the ab plane, with a harmonic mean of 6.55. Their density-of-states mass, that of one band with both spins which would hold as many carriers as all their valleys do, is 6.10 mₑ. At the edge's own wavevector, the next band of its spin lies 0.38 eV lower. Among the states within 0.1 eV of the edge, that vertical distance falls to about 0.19 eV. The other spin's edge lies about 0.04 eV lower.", "The remaining notes are on the crystal's structure and ground state.", "The crystal lies 16 meV per atom above another structure of this formula, a measured one (COD 9007389) in space group R-3.", "The magnetic order is undecided, since the lowest states are too close to rank with confidence. Its opposed Ni moments are equal, as in an antiferromagnet, and it counts as ferrimagnetic only because no symmetry relates their sites."], "on_the_method": {"known_error": "We have no test on magnets or on bands as narrow as its electrons' and holes', whose masses depend strongly on the functional and the U, and whose real carriers often hop as small polarons."}}, "run_times": {"this_property": ["r²SCAN+U single point with band energies, 6 runs (30 atoms, 192 k-points, spin-polarised): from 2.2 min (bands at 2 k-points) to 6.7 min (bands at 320 k-points) on 16 vCPUs, summing to 20 min.", "BoltzTraP2, band interpolation and Boltzmann transport (30 atoms, 20 bands, 352 irreducible k-points): 12 s on 4 vCPUs (AMD EPYC).", "Together these used 5.4 vCPU-hours."]}}